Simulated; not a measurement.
{"material": "amorphous SiO₂/largely crystalline HfO₂ with an oxide layer of 50% Al and 50% La", "family": "dipole layers between amorphous silica and largely crystalline hafnia", "design": {"dopant": "Al", "codopant": "La", "share": 50}, "added_cations_1e14_per_cm2": {"Al": 3.63, "La": 3.63}, "method": "Learned potentials made this structure. NEP89 quenched the two films, and PET-MAD relaxed them, and then, with every mass set to 25 u, melted the middle of the stack at 5000 K, held it at 3200 K for 4.5 ps, cooled it to 1400 K in 9 ps and then to 100 K, and relaxed it. r²SCAN at 500 eV (PAW, Γ point, dipole correction) then relaxed it for up to 12 steps, towards 0.12 eV/Å. Atoms tagged 0 stayed where the potentials put them, and those tagged 2 moved as one body. The undoped stacks' and crystalline oxides' values were calculated beforehand in the DFT code, with the same PAW files. A threshold shift is the vacuum step of a blank, which is the same stack with a layer of HfO₂, less this stack's.", "check_against_measurements": "This method missed its check: for six elements, differences between mean shifts were 0.32 V off, where 0.25 was allowed and predicting no change gives 0.44. That supports a large change's direction, and not its size. The other quantities are unchecked. Measured with Al alone, in other stacks: +40 mV for each 10¹⁴/cm² (Suarez-Segovia et al., IEEE Electron Device Letters), and +0.12 V for 0.56 nm of its oxide (Zheng et al., IEEE Transactions on Electron Devices, 2022).", "limits": "There is no silicon channel, gate metal or fixed charge, and the layer was put at the interface by hand. The potentials have no explicit long-range electrostatics. PET-MAD's energies favour large dipoles more than r²SCAN's do, so it probably exaggerates differences between layers. The slab's free faces can set its gap. The melt's height is fixed by an assumed volume for each oxide, which the added thickness mostly repeats.", "note": "This is one small glass. Its step scatters from glass to glass by 0.6 to 1.2 V, depending on the layer, so only the mean of many is a prediction. A state's shares are as the DFT code divides it among the atoms, and another division would give other shares.", "zero_of_the_shifts": "The blank only adds HfO₂ to HfO₂, which should shift nothing, yet its vacuum step lies 0.26 ± 0.05 V from that of the stack with no layer, for an unknown cause. So the zero of these shifts is unsure by about that much, and those from the blank were mostly more negative than the measured ones.", "threshold_shift_of_all_cells_V": {"mean": -0.405, "standard_error": 0.08, "cells": 128, "mean_from_the_stack_with_no_layer": -0.14}, "r2SCAN": {"vacuum_step_hafnia_less_silica_eV": -0.73, "slab_gap_eV": 4.598, "highest_filled_state_shares": {"O": 0.95, "Si": 0.02, "Hf": 0.01, "La": 0.01, "Al": 0.01}, "lowest_empty_state_shares": {"O": 0.4, "Si": 0.0, "Hf": 0.6, "La": 0.0, "Al": 0.0}, "threshold_shift_V": -0.536, "largest_force_left_eV_per_angstrom": 0.089, "dopants": {"Al": {"effective_coordination_number": 3.96, "oxygen_bond_angstrom": 1.77, "share_of_its_oxygens_on_Si": 0.38, "share_of_its_oxygens_on_Hf": 0.38}, "La": {"effective_coordination_number": 5.29, "oxygen_bond_angstrom": 2.44, "share_of_its_oxygens_on_Si": 0.44, "share_of_its_oxygens_on_Hf": 0.39}}, "Si_O_Si_bridges": 43, "oxygens_on_one_Si": 10, "O_O_bonds": 0}, "structure_from_the_learned_potentials": {"cell_angstrom": [10.5, 10.5, 29.0], "elements": "O O Si O O O O O O Si Si O Si Si Si O O O Si O O O Si O O O Si Si O O Si O O O Si O Si O O Si O O O O O Si O Si O Si Si O O Si Si Si O O O O O Si O O O O Si Si O O O O Hf O O Hf Hf O O Hf O O O Hf O O O O O O O O O Hf O O O Hf Hf O O Hf O Hf O O Hf O Hf O Hf O O O Hf O Hf Hf O O O O O Hf Hf O Hf Hf Hf Hf O O O O O O Hf O O O O Hf O O O La O La O O O La O Al La O O Al Al O Al O O O", "tags": "01111011100000101111101111100001011011100010001001100011011011101101010121122121111122211211222211222111122221212111122222112112111111221122222211111111111111111111", "positions_angstrom": [[4.499, 5.243, 8.057], [2.061, 2.438, 9.581], [6.63, 3.585, 11.925], [9.524, 5.656, 13.708], [2.189, 8.839, 11.755], [5.368, 9.921, 7.887], [6.57, 4.002, 13.485], [8.203, 1.479, 10.18], [0.036, 7.259, 11.755], [0.792, 3.009, 8.708], [7.914, 2.068, 6.433], [8.447, 5.785, 8.567], [2.76, 0.124, 5.693], [0.438, 2.083, 5.923], [7.785, 6.606, 9.824], [2.792, 8.955, 5.28], [2.129, 6.08, 12.378], [8.126, 8.204, 9.992], [1.47, 7.558, 12.446], [8.369, 5.983, 11.191], [7.25, 10.071, 11.742], [0.823, 3.657, 5.538], [3.509, 9.707, 11.25], [5.782, 0.895, 9.864], [8.342, 7.997, 12.711], [6.355, 1.946, 12.096], [2.381, 1.994, 11.116], [3.788, 9.513, 8.081], [1.086, 4.467, 7.989], [6.609, 2.054, 5.428], [2.963, 7.455, 6.11], [6.17, 6.463, 9.676], [4.731, 3.863, 5.803], [4.129, 4.821, 13.333], [5.051, 5.284, 9.659], [4.02, 1.155, 5.275], [3.184, 4.922, 12.055], [1.304, 7.864, 14.027], [4.737, 9.27, 12.142], [8.201, 5.135, 7.11], [9.337, 1.757, 5.68], [6.716, 5.608, 6.541], [1.195, 1.082, 11.71], [8.079, 3.522, 7.138], [2.84, 0.066, 7.312], [6.01, 0.874, 8.303], [5.831, 4.075, 10.577], [5.057, 2.26, 5.961], [9.622, 5.495, 6.34], [9.128, 2.557, 10.931], [6.909, 0.927, 10.968], [3.342, 8.028, 7.588], [1.396, 0.926, 5.233], [5.08, 5.308, 6.528], [10.413, 0.38, 12.341], [9.21, 6.6, 12.454], [7.493, 1.018, 7.624], [3.55, 0.895, 11.383], [9.274, 4.339, 16.279], [1.676, 6.366, 6.127], [3.765, 5.456, 10.605], [7.542, 10.472, 16.324], [10.126, 3.143, 9.832], [4.261, 6.503, 5.73], [3.5, 9.488, 9.655], [8.212, 3.68, 11.589], [0.707, 5.04, 6.477], [8.426, 8.972, 11.408], [0.707, 1.94, 7.505], [2.56, 3.41, 11.889], [5.08, 1.998, 7.574], [9.527, 1.807, 12.351], [9.045, 4.807, 22.228], [5.556, 10.399, 19.894], [9.001, 9.667, 16.258], [3.793, 2.22, 23.334], [7.293, 2.221, 23.336], [3.512, 9.94, 14.777], [5.542, 6.169, 23.709], [1.97, 9.21, 18.372], [7.32, 8.148, 18.184], [5.537, 7.686, 19.841], [9.061, 5.145, 20.044], [9.118, 9.155, 18.493], [0.289, 8.943, 21.952], [9.046, 3.365, 23.758], [3.793, 8.942, 21.949], [2.01, 7.702, 19.84], [3.721, 2.793, 17.982], [3.797, 6.221, 21.75], [5.513, 2.46, 19.762], [9.072, 7.683, 19.935], [7.287, 8.941, 21.951], [9.038, 10.055, 22.235], [7.291, 6.223, 21.75], [9.038, 0.921, 23.708], [2.1, 10.367, 20.08], [0.285, 6.577, 19.676], [5.541, 10.059, 22.238], [7.297, 3.692, 21.942], [2.042, 3.362, 23.752], [0.265, 1.392, 19.684], [3.767, 5.392, 18.109], [5.58, 3.998, 18.294], [0.339, 5.338, 18.112], [0.293, 6.223, 21.749], [5.546, 4.809, 22.227], [5.542, 0.924, 23.714], [0.29, 7.466, 23.338], [8.963, 10.391, 20.114], [3.791, 7.467, 23.338], [7.541, 0.224, 17.97], [9.037, 8.611, 23.763], [5.501, 5.123, 20.042], [9.004, 3.979, 18.297], [2.044, 5.15, 20.093], [7.293, 6.6, 19.646], [0.291, 2.219, 23.332], [2.041, 6.167, 23.705], [3.795, 3.691, 21.94], [2.041, 0.92, 23.705], [0.289, 0.972, 21.749], [7.252, 5.309, 18.135], [7.282, 1.416, 19.627], [7.288, 7.466, 23.339], [0.3, 2.813, 18.163], [1.974, 3.945, 18.429], [2.041, 10.054, 22.233], [5.514, 9.145, 18.278], [3.787, 6.657, 19.683], [3.789, 8.139, 18.123], [8.995, 2.454, 19.843], [0.264, 0.011, 18.261], [7.266, 2.824, 17.999], [3.799, 0.972, 21.751], [2.041, 8.61, 23.761], [3.765, 1.333, 19.584], [2.063, 2.422, 19.894], [7.288, 0.972, 21.752], [0.293, 3.692, 21.938], [5.538, 8.614, 23.767], [2.045, 4.806, 22.227], [9.042, 6.169, 23.707], [5.544, 3.367, 23.753], [0.337, 1.611, 15.474], [0.384, 6.061, 15.794], [5.053, 4.569, 16.039], [5.442, 0.081, 13.869], [1.44, 9.531, 16.213], [4.479, 2.17, 14.608], [2.875, 6.978, 15.826], [8.953, 2.98, 14.604], [9.763, 9.873, 11.249], [0.001, 10.381, 15.498], [2.722, 1.508, 15.94], [7.569, 1.149, 15.237], [2.112, 4.375, 16.291], [5.057, 3.827, 14.426], [3.546, 5.462, 16.325], [6.133, 9.659, 16.21], [2.506, 8.564, 15.133], [10.369, 10.196, 13.755], [0.241, 7.936, 18.012], [3.59, 0.143, 17.929]]}, "structure_after_r2SCAN": {"cell_angstrom": [10.5, 10.5, 29.0], "elements": "O O Si O O O O O O Si Si O Si Si Si O O O Si O O O Si O O O Si Si O O Si O O O Si O Si O O Si O O O O O Si O Si O Si Si O O Si Si Si O O O O O Si O O O O Si Si O O O O Hf O O Hf Hf O O Hf O O O Hf O O O O O O O O O Hf O O O Hf Hf O O Hf O Hf O O Hf O Hf O Hf O O O Hf O Hf Hf O O O O O Hf Hf O Hf Hf Hf Hf O O O O O O Hf O O O O Hf O O O La O La O O O La O Al La O O Al Al O Al O O O", "tags": "01111011100000101111101111100001011011100010001001100011011011101101010121122121111122211211222211222111122221212111122222112112111111221122222211111111111111111111", "positions_angstrom": [[4.499, 5.243, 8.057], [2.034, 2.455, 9.601], [6.567, 3.81, 11.866], [9.498, 5.865, 13.532], [2.108, 8.993, 11.616], [5.368, 9.921, 7.887], [6.478, 4.318, 13.388], [8.083, 1.707, 10.107], [-0.061, 7.428, 11.521], [0.792, 3.009, 8.708], [7.914, 2.068, 6.433], [8.447, 5.785, 8.567], [2.76, 0.124, 5.693], [0.438, 2.083, 5.923], [7.739, 6.757, 9.721], [2.792, 8.955, 5.28], [1.952, 6.245, 12.27], [8.106, 8.363, 9.907], [1.338, 7.744, 12.284], [8.211, 6.158, 11.133], [7.212, 10.26, 11.684], [0.823, 3.657, 5.538], [3.482, 9.812, 11.228], [5.71, 0.969, 9.85], [8.329, 8.199, 12.622], [6.277, 2.174, 12.032], [2.363, 2.132, 11.158], [3.788, 9.513, 8.081], [1.086, 4.467, 7.989], [6.609, 2.054, 5.428], [2.963, 7.455, 6.11], [6.126, 6.638, 9.539], [4.731, 3.863, 5.803], [4.054, 5.226, 13.228], [5.01, 5.455, 9.62], [4.02, 1.155, 5.275], [3.103, 5.17, 11.964], [1.086, 8.196, 13.821], [4.661, 9.385, 12.185], [8.201, 5.135, 7.11], [9.337, 1.757, 5.68], [6.716, 5.608, 6.541], [1.18, 1.3, 11.866], [8.079, 3.522, 7.138], [2.84, 0.066, 7.312], [6.01, 0.874, 8.303], [5.77, 4.266, 10.523], [5.057, 2.26, 5.961], [9.622, 5.495, 6.34], [9.044, 2.736, 10.869], [6.838, 1.117, 10.938], [3.342, 8.028, 7.588], [1.396, 0.926, 5.233], [5.08, 5.308, 6.528], [10.32, 0.606, 12.344], [9.141, 6.804, 12.295], [7.493, 1.018, 7.624], [3.514, 1.004, 11.382], [9.001, 4.971, 16.107], [1.676, 6.366, 6.127], [3.709, 5.697, 10.53], [7.26, 11.15, 16.174], [10.109, 3.225, 9.795], [4.261, 6.503, 5.73], [3.527, 9.559, 9.646], [8.154, 3.877, 11.54], [0.707, 5.04, 6.477], [8.391, 9.175, 11.321], [0.707, 1.94, 7.505], [2.595, 3.597, 11.834], [5.08, 1.998, 7.574], [9.432, 2.007, 12.277], [8.746, 5.674, 22.039], [5.259, 11.211, 19.724], [8.695, 10.312, 16.152], [3.494, 3.088, 23.145], [6.994, 3.088, 23.147], [3.139, 10.536, 14.504], [5.243, 7.037, 23.52], [1.682, 9.93, 18.213], [7.022, 8.921, 18.036], [5.223, 8.491, 19.668], [8.772, 5.954, 19.854], [8.816, 9.913, 18.358], [-0.01, 9.811, 21.763], [8.747, 4.232, 23.569], [3.494, 9.81, 21.76], [1.718, 8.482, 19.678], [3.431, 3.512, 17.812], [3.498, 7.088, 21.561], [5.224, 3.266, 19.602], [8.766, 8.477, 19.802], [6.988, 9.809, 21.762], [8.738, 10.923, 22.046], [6.992, 7.09, 21.561], [8.739, 1.788, 23.519], [1.78, 11.181, 19.879], [-0.02, 7.348, 19.489], [5.242, 10.927, 22.05], [6.998, 4.56, 21.753], [1.743, 4.23, 23.563], [-0.014, 2.149, 19.464], [3.5, 6.11, 17.897], [5.303, 4.754, 18.125], [0.063, 6.071, 17.929], [-0.006, 7.091, 21.56], [5.246, 5.676, 22.038], [5.243, 1.792, 23.526], [-0.009, 8.334, 23.15], [8.696, 11.22, 19.922], [3.492, 8.334, 23.149], [7.236, 0.987, 17.792], [8.738, 9.478, 23.574], [5.204, 5.948, 19.853], [8.71, 4.734, 18.121], [1.768, 5.949, 19.893], [6.99, 7.392, 19.458], [-0.008, 3.087, 23.143], [1.742, 7.035, 23.516], [3.496, 4.559, 21.751], [1.742, 1.788, 23.516], [-0.01, 1.84, 21.56], [6.969, 6.073, 17.958], [6.993, 2.213, 19.437], [6.989, 8.334, 23.15], [0.031, 3.55, 17.961], [1.698, 4.686, 18.261], [1.742, 10.922, 22.044], [5.189, 9.913, 18.133], [3.493, 7.413, 19.472], [3.485, 8.862, 17.928], [8.716, 3.25, 19.644], [-0.014, 0.765, 18.007], [6.973, 3.579, 17.822], [3.5, 1.84, 21.562], [1.742, 9.477, 23.572], [3.483, 2.119, 19.402], [1.774, 3.217, 19.725], [6.99, 1.84, 21.563], [-0.006, 4.56, 21.749], [5.239, 9.481, 23.578], [1.746, 5.674, 22.038], [8.742, 7.037, 23.518], [5.245, 4.234, 23.564], [0.119, 2.134, 15.271], [0.141, 6.624, 15.608], [4.849, 5.137, 15.907], [5.176, 0.5, 13.763], [1.191, 10.023, 16.066], [4.319, 2.663, 14.527], [2.778, 7.604, 15.583], [8.844, 3.52, 14.429], [9.732, 10.095, 11.208], [-0.245, 10.922, 15.458], [2.495, 2.122, 15.772], [7.324, 1.776, 15.05], [1.876, 5.033, 16.091], [4.963, 4.28, 14.354], [3.344, 6.078, 16.102], [5.849, 10.333, 16.062], [2.224, 9.111, 14.904], [10.174, 10.466, 13.767], [-0.077, 8.693, 17.893], [3.331, 0.861, 17.764]]}, "run_times": ["melt and quench of 2 cells with the learned potential PET-MAD, 64 runs (164 atoms): 2,289 to 4,539 s each on 4 vCPUs (AMD EPYC, Intel Xeon).", "r²SCAN relaxation, 128 runs (164 atoms): 127 to 995 s each on 16 vCPUs (AMD EPYC, Intel Xeon).", "HSE06 single point, 4 runs (164 atoms): 463 to 758 s each on 16 vCPUs (AMD EPYC)."]}